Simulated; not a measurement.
{"series": "A molecule parts over two of the surface's atoms (the proton's relay: H₂O; the surface: AlN(10-10), with one F on each top Al and one H on each top N; the atoms to which its halves are drawn: Al and NH)", "what_changes": "the etchant", "about": "These values are gathered from the members' own records, and the series may have further members that aren't given here. A pair of members is compared in the methods that have both. The methods disagree on it if two put it in opposite orders, each by more than any stated margin, and it's otherwise too close to tell if one is within that margin. Signs are counted likewise. A percentage is null where the mean size is within the margin. Agreement between methods doesn't show that they're right.", "quantities": [{"quantity": "the adsorption energy, in eV", "methods_and_checks": ["Plane-wave PAW DFT on slabs in VASP 6.6.1, with no zero-point terms. A learned potential proposed the structures, r²SCAN+rVV10 converged them, and any other method is a single point on those. This sort of step hasn't been checked against measurements. Where 17 saddles from the same search were set against experiments, mostly for small molecules on silicon and metals, r²SCAN+rVV10's energy from the gas was off by 0.38 eV on average (70% of their mean size), and too low in 16. These checks, and any counts of repeated searches, are from calculations in our DFT code, another code. The quickest 26 of 28 steps that were searched afresh in both codes had the same sort of outcome, though in one a search found only a part of the path. Their r²SCAN+rVV10 barriers and other energies differed by a mean 0.018 eV (under 2%), and by at most 0.05 eV but for two reaction energies (0.13 and 0.28 eV), whose searches probably found different products. The other 2 weren't compared. RPBE has no dispersion term, so can put a state that dispersion binds, as it does a large adsorbed molecule, far too high. The methods' agreement is therefore also counted without it."], "members": [{"member": "HCl", "r²SCAN+rVV10": -1.14, "HSE06-D3(BJ)": -1.07, "rev-vdW-DF2": -0.98, "RPBE": -0.2}, {"member": "HF", "note": "Its own record lists a doubt. Its path starts with one bond already parted, for which no saddle was located.", "r²SCAN+rVV10": -1.27, "HSE06-D3(BJ)": -1.12, "rev-vdW-DF2": -1.11, "RPBE": -0.52}], "agreement": {"margin": 0.03, "all methods but RPBE": {"on_each_member's_sign": {"agree": 2, "disagree": 0}, "on_each_pair's_order": {"agree": 1, "disagree": 0}}, "all methods": {"on_each_member's_sign": {"agree": 2, "disagree": 0}, "on_each_pair's_order": {"agree": 1, "disagree": 0}}, "HSE06-D3(BJ) against r²SCAN+rVV10": {"on_each_member's_sign": {"agree": 2, "disagree": 0}, "on_each_pair's_order": {"agree": 1, "disagree": 0}, "mean_difference": 0.11, "mean_absolute_difference_as_percent_of_the_mean_size": 9.1, "mean_absolute_difference_in_changes_between_members_as_percent_of_their_mean_size": 61.5}, "rev-vdW-DF2 against r²SCAN+rVV10": {"on_each_member's_sign": {"agree": 2, "disagree": 0}, "on_each_pair's_order": {"agree": 1, "disagree": 0}, "mean_difference": 0.16, "mean_absolute_difference_as_percent_of_the_mean_size": 13.3, "mean_absolute_difference_in_changes_between_members_as_percent_of_their_mean_size": 0.0}, "RPBE against r²SCAN+rVV10": {"on_each_member's_sign": {"agree": 2, "disagree": 0}, "on_each_pair's_order": {"agree": 1, "disagree": 0}, "mean_difference": 0.845, "mean_absolute_difference_as_percent_of_the_mean_size": 70.1, "mean_absolute_difference_in_changes_between_members_as_percent_of_their_mean_size": 146.2}}}, {"quantity": "the reaction energy, in eV", "methods_and_checks": ["Plane-wave PAW DFT on slabs in VASP 6.6.1, with no zero-point terms. A learned potential proposed the structures, r²SCAN+rVV10 converged them, and any other method is a single point on those. This sort of step hasn't been checked against measurements. Where 17 saddles from the same search were set against experiments, mostly for small molecules on silicon and metals, r²SCAN+rVV10's energy from the gas was off by 0.38 eV on average (70% of their mean size), and too low in 16. These checks, and any counts of repeated searches, are from calculations in our DFT code, another code. The quickest 26 of 28 steps that were searched afresh in both codes had the same sort of outcome, though in one a search found only a part of the path. Their r²SCAN+rVV10 barriers and other energies differed by a mean 0.018 eV (under 2%), and by at most 0.05 eV but for two reaction energies (0.13 and 0.28 eV), whose searches probably found different products. The other 2 weren't compared. RPBE has no dispersion term, so can put a state that dispersion binds, as it does a large adsorbed molecule, far too high. The methods' agreement is therefore also counted without it."]}]}